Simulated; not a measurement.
{"formula": "Sr6Se5S", "space_group": "C2/m", "property": "lattice thermal conductivity", "of": {"temperature_K": 600}, "method": {"name": "the phonons' Boltzmann equation with three-phonon, four-phonon and isotope scattering, and wave-like tunnelling between branches, on forces from r²SCAN+rVV10", "program": "The DFT code, phono3py 4.13 and FourPhonon 1.3, with our own scripts for the force constants", "known_error": "In our test of r²SCAN near 300 K on 44 crystals that are bonded in three dimensions, it lay typically 13% above single crystals' measured values and 50% above polycrystals', and one in ten was off by a factor of 2."}, "notes": ["Se and S are ordered here on sites with like surroundings, over which a real sample may mix them at random. The conductivity is the ordered model's. Scattering by disorder is left out, so the disordered alloy's may be several times lower, above all where it mixes unlike masses.", "The conductivity is a mean over directions, for the perfect lattice as it is at 0 K, whether or not that survives to this temperature.", "The force constants were fitted to the forces in 118 randomly displaced supercells, with Born charges found by perturbation theory with r²SCAN.", "The strongest bonds set the cubic forces' share, which says little of a loosely held atom.", "The carriers' medians are weighted by the heat that each mode carries, and that of the free path needn't be the product of the other two. These medians follow whichever modes still carry the heat, so more scattering can raise them.", "Branches are counted from the lowest at each wavevector.", "The phonons' mesh has 810 wavevectors, and a listed mode's share of the heat is that of all its equivalent wavevectors together. The modes nearest Γ also stand for the longer waves that the mesh misses, so their shares, and those of the lowest frequencies, depend on the mesh. The four-phonon rates are sampled at random, so the lifetime and share of a mode that is scattered mostly that way can be far off.", "Tunnelling between branches is in the conductivity, and is left out of the shares of the heat and of the medians.", "This cell is nearly made up of copies of a smaller one, whose branches it folds together, so tunnelling's share isn't settled. In our test, on structures that a learned potential relaxed and with its forces, practically pure MgO, Si and AlN in cells of 16 to 64 atoms got 11 to 25% less conductivity than in their own cells, and up to 22% of it counted as tunnelling, against under 1%.", "An element's sites are numbered in the order in which the structure lists them.", "Wavevectors q are in the reciprocal axes of the conventional cell. After ≡ comes the shortest equivalent one.", "The remaining notes are on the crystal's structure and ground state.", "The gap in r²SCAN+rVV10 is typically 20 to 30% too narrow, by our tests."], "structure": {"cell": {"a": 7.6, "b": 13.162, "c": 7.598, "beta": 109.48}, "sites": [["Sr", "4i", 0.2546, 0, 0.7468], ["Sr", "8j", 0.2464, 0.3361, 0.7473], ["Se", "2a", 0, 0, 0], ["Se", "4g", 0, 0.3324, 0], ["Se", "4h", 0, 0.1666, 0.5], ["S", "2d", 0, 0.5, 0.5]], "relaxed_in": "r²SCAN+rVV10", "starting_structure": "a calculated one from the Alexandria database"}, "values": {"conductivity_W_per_m_K": 4.3, "conductivity_by_axis_W_per_m_K": {"a": 4.5, "b": 4.2, "c": 4.5}, "principal_conductivities_W_per_m_K": [4.2, 4.2, 4.5], "isotopically_pure_conductivity_W_per_m_K": 4.4, "conductivity_in_100_nm_grains_W_per_m_K": 3.2, "conductivity_by_axis_within_one_100_nm_grain_W_per_m_K": {"a": 3.3, "b": 3.0, "c": 3.3}, "frequency_below_which_heat_is_carried_in_100_nm_grains_cm-1": {"50%": 70, "90%": 116}, "percent_of_heat_by_the_lowest_three_branches_in_100_nm_grains": 54, "lattice_thermal_diffusivity_mm2_per_s": 3.1, "isochoric_heat_capacity_MJ_per_m3_K": 1.38, "heat_carriers": {"median_free_path_nm": 20, "median_speed_km_per_s": 2.2, "median_lifetime_ps": 8.6, "percent_of_heat_capacity_that_carries_half_the_heat": 3.2}, "frequency_below_which_heat_is_carried_cm-1": {"50%": 59, "90%": 110}, "percent_of_heat_by_frequency_cm-1": {"0 to 20": 11, "20 to 40": 20, "40 to 60": 20, "60 to 80": 21, "80 to 100": 15, "100 to 120": 8, "120 to 140": 3, "over 140": 2}, "percent_of_heat_by_branch": {"1": 32, "2": 16, "3": 16, "4": 4, "5": 4, "6": 4, "7 to 36": 23}, "modes_that_carry_the_most_heat": [{"branch": 1, "at": "q = (0, 1/5, 0)", "equivalent_wavevectors": 2, "frequency_cm-1": 12, "speed_km_per_s": 2.3, "lifetime_ps": 340, "percent_of_heat": 2.5}, {"branch": 1, "at": "q = (1/9, 0, −1/9)", "equivalent_wavevectors": 2, "frequency_cm-1": 14, "speed_km_per_s": 2.2, "lifetime_ps": 260, "percent_of_heat": 1.8}, {"branch": 2, "at": "q = (1/9, 0, −1/9)", "equivalent_wavevectors": 2, "frequency_cm-1": 14, "speed_km_per_s": 2.2, "lifetime_ps": 250, "percent_of_heat": 1.7}, {"branch": 1, "at": "q = (1/9, 1/5, 0)", "equivalent_wavevectors": 4, "frequency_cm-1": 17, "speed_km_per_s": 2.3, "lifetime_ps": 130, "percent_of_heat": 1.6}, {"branch": 1, "at": "q = (0, 1/5, 1/9)", "equivalent_wavevectors": 4, "frequency_cm-1": 17, "speed_km_per_s": 2.3, "lifetime_ps": 130, "percent_of_heat": 1.6}, {"branch": 3, "at": "q = (0, 0, 1/9)", "equivalent_wavevectors": 2, "frequency_cm-1": 22, "speed_km_per_s": 4.2, "lifetime_ps": 68, "percent_of_heat": 1.6}, {"branch": 3, "at": "q = (1/9, 0, 0)", "equivalent_wavevectors": 2, "frequency_cm-1": 22, "speed_km_per_s": 4.2, "lifetime_ps": 65, "percent_of_heat": 1.5}, {"branch": 1, "at": "q = (1/9, 1/5, 1/9)", "equivalent_wavevectors": 4, "frequency_cm-1": 22, "speed_km_per_s": 2.2, "lifetime_ps": 130, "percent_of_heat": 1.2}], "heat_capacity_weighted_anharmonic_linewidth_percent_of_frequency": 2.2, "that_linewidth_without_four_phonon_scattering_percent": 1.1, "cubic_forces_at_classical_thermal_displacements_percent_of_harmonic": 26, "four_phonon_percent_of_heat_carrying_phonons_scattering": 18, "tunnelling_percent_of_conductivity": null}, "ground_state": {"method": "r²SCAN+rVV10", "program": "dft", "energy_above_hull_meV_per_atom": 4, "magnetic_order": "none"}, "notes_on_the_results": {"notes": ["The direction of the lowest principal value lies along b.", "The conductivity would be 31% higher without four-phonon scattering, and 1% lower in the relaxation-time approximation.", "Our own correction for the longest sound waves, which phono3py's mesh samples poorly, gives 7% of the conductivity.", "The grains' walls are taken to scatter every phonon. The conductivity in grains includes 0.42 W/(m K) of tunnelling, which was calculated again with the walls' scattering added to the modes' widths. The values by axis within one grain include tunnelling.", "Tunnelling isn't calculated again for the mean values without four-phonon scattering and with one isotope of each element, but is held at 0.42 W/(m K).", "By the fitted force constants, the lowest optical mode at Γ is 92 cm⁻¹, with 72% of its kinetic energy on Sr (68% on Sr2) and 28% on Se (24% on Se2); and the lowest mode of the waves that double the cell, at the zone-boundary point q = (1, 0, 0) ≡ (0, 1, 0), is 55 cm⁻¹, with 53% of its kinetic energy on Sr (53% on Sr2) and 47% on Se (24% on Se2 and 24% on Se3). A mode can be low because its atoms are heavy, so these shares needn't show which atom is held most loosely.", "A separate calculation of its harmonic spectrum, by frozen waves, found no imaginary mode at its own wavevectors."]}, "run_times": {"this_property": ["Drawing of randomly displaced supercells: 1 s on 4 vCPUs (AMD EPYC).", "r²SCAN+rVV10 single point, 122 runs: from 6 s (36 atoms, 6 k-points) to 39 s (60 atoms, 12 k-points) on 16 vCPUs, summing to 33 min.", "r²SCAN DFPT permittivity and Born charges with their ground state (12 atoms, 3×3×3 k-mesh, further k-points of its own for the field's response): 39 s on 16 vCPUs (AMD EPYC).", "phono3py and FourPhonon, phonon Boltzmann transport with three-phonon scattering and randomly sampled four-phonon processes, after a fit of force constants to given forces (12 atoms, 810 three-phonon q-points): 6.4 min on 16 vCPUs (AMD EPYC).", "Together these used 11 vCPU-hours."]}}